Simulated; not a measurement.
{"series": "on α-cristobalite SiO₂(101) with 4.9 single silanols per nm²: first MCl₃ binds at O–H and loses Cl as HCl; and in this step H₂O₂ replaces the grafted group's Cl with OOH, releasing HCl", "what_changes": "the central atom M", "about": "These values are gathered from the members' own records, and the series may have further members that aren't given here. A pair of members is compared in the methods that have both. The methods disagree on it if two put it in opposite orders, each by more than any stated margin, and it's otherwise too close to tell if one is within that margin. Signs are counted likewise. A percentage is null where the mean size is within the margin. Agreement between methods doesn't show that they're right.", "quantities": [{"quantity": "the barrier from the lowest earlier minimum on the surface to the saddle, in eV", "methods_and_checks": [{"for": ["Al"], "about": "Plane-wave PAW DFT on slabs in VASP 6.6.1, with no zero-point terms. A learned potential proposed the structures, r²SCAN+rVV10 converged them, and any other method is a single point on those. This sort of step missed our check against measurements. Against 4 measured apparent activation energies, of silanes with silica's OH and of water with Al–CH₃, with zero-point terms added, r²SCAN+rVV10 was off by 0.27 eV on average (31% of their mean size), and too low in 2. On the same structures the error was 0.26 eV (30%) in HSE06-D3(BJ), 0.28 eV (33%) in rev-vdW-DF2, 0.48 eV (56%) in RPBE. Of 5 differences over 0.3 eV between those cases, r²SCAN+rVV10 had the right sign in 3, and was off by 0.45 eV (55%) on average. One reference was measured in supercritical CO₂, and one is our slope through two measured rates. No barrier of a metal precursor, or on a nitride, was checked. As a rough test of energies, one molecule's ligand exchanges in r²SCAN+rVV10 released this share of a whole cycle's measured heat, which includes the film's condensation: 72% for Al₂O₃. These checks, and any counts of repeated searches, are from calculations in our DFT code, another code. On our DFT code's structures for 81 cases, VASP's barriers and energies differed from that code's by a mean 0.016 eV in r²SCAN+rVV10 (1.4% of their mean size), by 0.009 eV or less in HSE06-D3(BJ) and RPBE (under 1%), and by 0.031 eV in rev-vdW-DF2 (3%). In the 38 quickest of 64 cases that were repeated whole, r²SCAN+rVV10's values differed by a median 0.013 eV (1%). But three of those searches ended with another path or site, and had values up to fourfold, or 1.5 eV, apart. RPBE has no dispersion term, so can put a state that dispersion binds, as it does a large adsorbed molecule, far too high. The methods' agreement is therefore also counted without it."}, {"for": ["B"], "about": "Plane-wave PAW DFT on slabs in VASP 6.6.1, with no zero-point terms. A learned potential proposed the structures, r²SCAN+rVV10 converged them, and any other method is a single point on those. This sort of step missed our check against measurements. Against 4 measured apparent activation energies, of silanes with silica's OH and of water with Al–CH₃, with zero-point terms added, r²SCAN+rVV10 was off by 0.27 eV on average (31% of their mean size), and too low in 2. On the same structures the error was 0.26 eV (30%) in HSE06-D3(BJ), 0.28 eV (33%) in rev-vdW-DF2, 0.48 eV (56%) in RPBE. Of 5 differences over 0.3 eV between those cases, r²SCAN+rVV10 had the right sign in 3, and was off by 0.45 eV (55%) on average. One reference was measured in supercritical CO₂, and one is our slope through two measured rates. No barrier of a metal precursor, or on a nitride, was checked. As a rough test of energies, one molecule's ligand exchanges in r²SCAN+rVV10 released this share of a whole cycle's measured heat, which includes the film's condensation: 72% for Al₂O₃. These checks, and any counts of repeated searches, are from calculations in our DFT code, another code. On our DFT code's structures for 81 cases, VASP's barriers and energies differed from that code's by a mean 0.016 eV in r²SCAN+rVV10 (1.4% of their mean size), by 0.009 eV or less in HSE06-D3(BJ) and RPBE (under 1%), and by 0.031 eV in rev-vdW-DF2 (3%). In the 38 quickest of 64 cases that were repeated whole, r²SCAN+rVV10's values differed by a median 0.013 eV (1%). But three of those searches ended with another path or site, and had values up to fourfold, or 1.5 eV, apart. RPBE has no dispersion term, so can put a state that dispersion binds, as it does a large adsorbed molecule, far too high. The methods' agreement is therefore also counted without it. A value “on a cluster” is a hybrid's on the slab, corrected to the named method on a cluster that is cut from it, and so isn't independent of that hybrid's."}], "members": [{"member": "Al", "note": "Its own record lists a doubt.", "r²SCAN+rVV10": 1.25, "HSE06-D3(BJ)": 1.31, "rev-vdW-DF2": 1.19, "RPBE": 1.31}, {"member": "B", "r²SCAN+rVV10": 0.31, "CCSD(T) on a cluster": 0.51, "HSE06-D3(BJ)": 0.38, "rev-vdW-DF2": 0.28, "RPBE": 0.32, "ωB97M-V on a cluster": 0.47}], "agreement": {"margin": 0.03, "all methods but RPBE and CCSD(T) on a cluster and ωB97M-V on a cluster": {"on_each_member's_sign": {"agree": 2, "disagree": 0}, "on_each_pair's_order": {"agree": 1, "disagree": 0}}, "all methods": {"on_each_member's_sign": {"agree": 2, "disagree": 0}, "on_each_pair's_order": {"agree": 1, "disagree": 0}}, "HSE06-D3(BJ) against r²SCAN+rVV10": {"on_each_member's_sign": {"agree": 2, "disagree": 0}, "on_each_pair's_order": {"agree": 1, "disagree": 0}, "mean_difference": 0.065, "mean_absolute_difference_as_percent_of_the_mean_size": 8.3, "mean_absolute_difference_in_changes_between_members_as_percent_of_their_mean_size": 1.1}, "rev-vdW-DF2 against r²SCAN+rVV10": {"on_each_member's_sign": {"agree": 2, "disagree": 0}, "on_each_pair's_order": {"agree": 1, "disagree": 0}, "mean_difference": -0.045, "mean_absolute_difference_as_percent_of_the_mean_size": 5.8, "mean_absolute_difference_in_changes_between_members_as_percent_of_their_mean_size": 3.2}, "RPBE against r²SCAN+rVV10": {"on_each_member's_sign": {"agree": 2, "disagree": 0}, "on_each_pair's_order": {"agree": 1, "disagree": 0}, "mean_difference": 0.035, "mean_absolute_difference_as_percent_of_the_mean_size": 4.5, "mean_absolute_difference_in_changes_between_members_as_percent_of_their_mean_size": 5.3}}}, {"quantity": "the largest rise on the whole way from the reactants to the products, any desorption included, in eV", "methods_and_checks": [{"for": ["Al"], "about": "Plane-wave PAW DFT on slabs in VASP 6.6.1, with no zero-point terms. A learned potential proposed the structures, r²SCAN+rVV10 converged them, and any other method is a single point on those. This sort of step missed our check against measurements. Against 4 measured apparent activation energies, of silanes with silica's OH and of water with Al–CH₃, with zero-point terms added, r²SCAN+rVV10 was off by 0.27 eV on average (31% of their mean size), and too low in 2. On the same structures the error was 0.26 eV (30%) in HSE06-D3(BJ), 0.28 eV (33%) in rev-vdW-DF2, 0.48 eV (56%) in RPBE. Of 5 differences over 0.3 eV between those cases, r²SCAN+rVV10 had the right sign in 3, and was off by 0.45 eV (55%) on average. One reference was measured in supercritical CO₂, and one is our slope through two measured rates. No barrier of a metal precursor, or on a nitride, was checked. As a rough test of energies, one molecule's ligand exchanges in r²SCAN+rVV10 released this share of a whole cycle's measured heat, which includes the film's condensation: 72% for Al₂O₃. These checks, and any counts of repeated searches, are from calculations in our DFT code, another code. On our DFT code's structures for 81 cases, VASP's barriers and energies differed from that code's by a mean 0.016 eV in r²SCAN+rVV10 (1.4% of their mean size), by 0.009 eV or less in HSE06-D3(BJ) and RPBE (under 1%), and by 0.031 eV in rev-vdW-DF2 (3%). In the 38 quickest of 64 cases that were repeated whole, r²SCAN+rVV10's values differed by a median 0.013 eV (1%). But three of those searches ended with another path or site, and had values up to fourfold, or 1.5 eV, apart. RPBE has no dispersion term, so can put a state that dispersion binds, as it does a large adsorbed molecule, far too high. The methods' agreement is therefore also counted without it."}, {"for": ["B"], "about": "Plane-wave PAW DFT on slabs in VASP 6.6.1, with no zero-point terms. A learned potential proposed the structures, r²SCAN+rVV10 converged them, and any other method is a single point on those. This sort of step missed our check against measurements. Against 4 measured apparent activation energies, of silanes with silica's OH and of water with Al–CH₃, with zero-point terms added, r²SCAN+rVV10 was off by 0.27 eV on average (31% of their mean size), and too low in 2. On the same structures the error was 0.26 eV (30%) in HSE06-D3(BJ), 0.28 eV (33%) in rev-vdW-DF2, 0.48 eV (56%) in RPBE. Of 5 differences over 0.3 eV between those cases, r²SCAN+rVV10 had the right sign in 3, and was off by 0.45 eV (55%) on average. One reference was measured in supercritical CO₂, and one is our slope through two measured rates. No barrier of a metal precursor, or on a nitride, was checked. As a rough test of energies, one molecule's ligand exchanges in r²SCAN+rVV10 released this share of a whole cycle's measured heat, which includes the film's condensation: 72% for Al₂O₃. These checks, and any counts of repeated searches, are from calculations in our DFT code, another code. On our DFT code's structures for 81 cases, VASP's barriers and energies differed from that code's by a mean 0.016 eV in r²SCAN+rVV10 (1.4% of their mean size), by 0.009 eV or less in HSE06-D3(BJ) and RPBE (under 1%), and by 0.031 eV in rev-vdW-DF2 (3%). In the 38 quickest of 64 cases that were repeated whole, r²SCAN+rVV10's values differed by a median 0.013 eV (1%). But three of those searches ended with another path or site, and had values up to fourfold, or 1.5 eV, apart. RPBE has no dispersion term, so can put a state that dispersion binds, as it does a large adsorbed molecule, far too high. The methods' agreement is therefore also counted without it. A value “on a cluster” is a hybrid's on the slab, corrected to the named method on a cluster that is cut from it, and so isn't independent of that hybrid's."}], "members": [{"member": "Al", "note": "Its own record lists a doubt.", "r²SCAN+rVV10": 1.25, "HSE06-D3(BJ)": 1.31, "rev-vdW-DF2": 1.19, "RPBE": 1.31}, {"member": "B", "r²SCAN+rVV10": 0.52, "CCSD(T) on a cluster": 0.51, "HSE06-D3(BJ)": 0.49, "rev-vdW-DF2": 0.49, "RPBE": 0.32, "ωB97M-V on a cluster": 0.47}], "agreement": {"margin": 0.03, "all methods but RPBE and CCSD(T) on a cluster and ωB97M-V on a cluster": {"on_each_member's_sign": {"agree": 2, "disagree": 0}, "on_each_pair's_order": {"agree": 1, "disagree": 0}}, "all methods": {"on_each_member's_sign": {"agree": 2, "disagree": 0}, "on_each_pair's_order": {"agree": 1, "disagree": 0}}, "HSE06-D3(BJ) against r²SCAN+rVV10": {"on_each_member's_sign": {"agree": 2, "disagree": 0}, "on_each_pair's_order": {"agree": 1, "disagree": 0}, "mean_difference": 0.015, "mean_absolute_difference_as_percent_of_the_mean_size": 5.1, "mean_absolute_difference_in_changes_between_members_as_percent_of_their_mean_size": 12.3}, "rev-vdW-DF2 against r²SCAN+rVV10": {"on_each_member's_sign": {"agree": 2, "disagree": 0}, "on_each_pair's_order": {"agree": 1, "disagree": 0}, "mean_difference": -0.045, "mean_absolute_difference_as_percent_of_the_mean_size": 5.1, "mean_absolute_difference_in_changes_between_members_as_percent_of_their_mean_size": 4.1}, "RPBE against r²SCAN+rVV10": {"on_each_member's_sign": {"agree": 2, "disagree": 0}, "on_each_pair's_order": {"agree": 1, "disagree": 0}, "mean_difference": -0.07, "mean_absolute_difference_as_percent_of_the_mean_size": 14.7, "mean_absolute_difference_in_changes_between_members_as_percent_of_their_mean_size": 35.6}}}, {"quantity": "the saddle's energy from the gas, in eV", "methods_and_checks": [{"for": ["Al"], "about": "Plane-wave PAW DFT on slabs in VASP 6.6.1, with no zero-point terms. A learned potential proposed the structures, r²SCAN+rVV10 converged them, and any other method is a single point on those. This sort of step missed our check against measurements. Against 4 measured apparent activation energies, of silanes with silica's OH and of water with Al–CH₃, with zero-point terms added, r²SCAN+rVV10 was off by 0.27 eV on average (31% of their mean size), and too low in 2. On the same structures the error was 0.26 eV (30%) in HSE06-D3(BJ), 0.28 eV (33%) in rev-vdW-DF2, 0.48 eV (56%) in RPBE. Of 5 differences over 0.3 eV between those cases, r²SCAN+rVV10 had the right sign in 3, and was off by 0.45 eV (55%) on average. One reference was measured in supercritical CO₂, and one is our slope through two measured rates. No barrier of a metal precursor, or on a nitride, was checked. As a rough test of energies, one molecule's ligand exchanges in r²SCAN+rVV10 released this share of a whole cycle's measured heat, which includes the film's condensation: 72% for Al₂O₃. These checks, and any counts of repeated searches, are from calculations in our DFT code, another code. On our DFT code's structures for 81 cases, VASP's barriers and energies differed from that code's by a mean 0.016 eV in r²SCAN+rVV10 (1.4% of their mean size), by 0.009 eV or less in HSE06-D3(BJ) and RPBE (under 1%), and by 0.031 eV in rev-vdW-DF2 (3%). In the 38 quickest of 64 cases that were repeated whole, r²SCAN+rVV10's values differed by a median 0.013 eV (1%). But three of those searches ended with another path or site, and had values up to fourfold, or 1.5 eV, apart. RPBE has no dispersion term, so can put a state that dispersion binds, as it does a large adsorbed molecule, far too high. The methods' agreement is therefore also counted without it."}, {"for": ["B"], "about": "Plane-wave PAW DFT on slabs in VASP 6.6.1, with no zero-point terms. A learned potential proposed the structures, r²SCAN+rVV10 converged them, and any other method is a single point on those. This sort of step missed our check against measurements. Against 4 measured apparent activation energies, of silanes with silica's OH and of water with Al–CH₃, with zero-point terms added, r²SCAN+rVV10 was off by 0.27 eV on average (31% of their mean size), and too low in 2. On the same structures the error was 0.26 eV (30%) in HSE06-D3(BJ), 0.28 eV (33%) in rev-vdW-DF2, 0.48 eV (56%) in RPBE. Of 5 differences over 0.3 eV between those cases, r²SCAN+rVV10 had the right sign in 3, and was off by 0.45 eV (55%) on average. One reference was measured in supercritical CO₂, and one is our slope through two measured rates. No barrier of a metal precursor, or on a nitride, was checked. As a rough test of energies, one molecule's ligand exchanges in r²SCAN+rVV10 released this share of a whole cycle's measured heat, which includes the film's condensation: 72% for Al₂O₃. These checks, and any counts of repeated searches, are from calculations in our DFT code, another code. On our DFT code's structures for 81 cases, VASP's barriers and energies differed from that code's by a mean 0.016 eV in r²SCAN+rVV10 (1.4% of their mean size), by 0.009 eV or less in HSE06-D3(BJ) and RPBE (under 1%), and by 0.031 eV in rev-vdW-DF2 (3%). In the 38 quickest of 64 cases that were repeated whole, r²SCAN+rVV10's values differed by a median 0.013 eV (1%). But three of those searches ended with another path or site, and had values up to fourfold, or 1.5 eV, apart. RPBE has no dispersion term, so can put a state that dispersion binds, as it does a large adsorbed molecule, far too high. The methods' agreement is therefore also counted without it. A value “on a cluster” is a hybrid's on the slab, corrected to the named method on a cluster that is cut from it, and so isn't independent of that hybrid's."}], "members": [{"member": "Al", "note": "Its own record lists a doubt.", "r²SCAN+rVV10": 0.23, "HSE06-D3(BJ)": 0.41, "rev-vdW-DF2": 0.26, "RPBE": 0.87}, {"member": "B", "r²SCAN+rVV10": -0.58, "CCSD(T) on a cluster": -0.26, "HSE06-D3(BJ)": -0.41, "rev-vdW-DF2": -0.52, "RPBE": 0.18, "ωB97M-V on a cluster": -0.3}], "agreement": {"margin": 0.03, "all methods but RPBE and CCSD(T) on a cluster and ωB97M-V on a cluster": {"on_each_member's_sign": {"agree": 2, "disagree": 0}, "on_each_pair's_order": {"agree": 1, "disagree": 0}}, "all methods": {"on_each_member's_sign": {"agree": 1, "disagree": 1}, "on_each_pair's_order": {"agree": 1, "disagree": 0}}, "HSE06-D3(BJ) against r²SCAN+rVV10": {"on_each_member's_sign": {"agree": 2, "disagree": 0}, "on_each_pair's_order": {"agree": 1, "disagree": 0}, "mean_difference": 0.175, "mean_absolute_difference_as_percent_of_the_mean_size": 43.2, "mean_absolute_difference_in_changes_between_members_as_percent_of_their_mean_size": 1.2}, "rev-vdW-DF2 against r²SCAN+rVV10": {"on_each_member's_sign": {"agree": 2, "disagree": 0}, "on_each_pair's_order": {"agree": 1, "disagree": 0}, "mean_difference": 0.045, "mean_absolute_difference_as_percent_of_the_mean_size": 11.1, "mean_absolute_difference_in_changes_between_members_as_percent_of_their_mean_size": 3.7}, "RPBE against r²SCAN+rVV10": {"on_each_member's_sign": {"agree": 1, "disagree": 1}, "on_each_pair's_order": {"agree": 1, "disagree": 0}, "mean_difference": 0.7, "mean_absolute_difference_as_percent_of_the_mean_size": 172.8, "mean_absolute_difference_in_changes_between_members_as_percent_of_their_mean_size": 14.8}}}, {"quantity": "the adsorption energy, in eV", "methods_and_checks": [{"for": ["Al"], "about": "Plane-wave PAW DFT on slabs in VASP 6.6.1, with no zero-point terms. A learned potential proposed the structures, r²SCAN+rVV10 converged them, and any other method is a single point on those. This sort of step missed our check against measurements. Against 4 measured apparent activation energies, of silanes with silica's OH and of water with Al–CH₃, with zero-point terms added, r²SCAN+rVV10 was off by 0.27 eV on average (31% of their mean size), and too low in 2. On the same structures the error was 0.26 eV (30%) in HSE06-D3(BJ), 0.28 eV (33%) in rev-vdW-DF2, 0.48 eV (56%) in RPBE. Of 5 differences over 0.3 eV between those cases, r²SCAN+rVV10 had the right sign in 3, and was off by 0.45 eV (55%) on average. One reference was measured in supercritical CO₂, and one is our slope through two measured rates. No barrier of a metal precursor, or on a nitride, was checked. As a rough test of energies, one molecule's ligand exchanges in r²SCAN+rVV10 released this share of a whole cycle's measured heat, which includes the film's condensation: 72% for Al₂O₃. These checks, and any counts of repeated searches, are from calculations in our DFT code, another code. On our DFT code's structures for 81 cases, VASP's barriers and energies differed from that code's by a mean 0.016 eV in r²SCAN+rVV10 (1.4% of their mean size), by 0.009 eV or less in HSE06-D3(BJ) and RPBE (under 1%), and by 0.031 eV in rev-vdW-DF2 (3%). In the 38 quickest of 64 cases that were repeated whole, r²SCAN+rVV10's values differed by a median 0.013 eV (1%). But three of those searches ended with another path or site, and had values up to fourfold, or 1.5 eV, apart. RPBE has no dispersion term, so can put a state that dispersion binds, as it does a large adsorbed molecule, far too high. The methods' agreement is therefore also counted without it."}, {"for": ["B"], "about": "Plane-wave PAW DFT on slabs in VASP 6.6.1, with no zero-point terms. A learned potential proposed the structures, r²SCAN+rVV10 converged them, and any other method is a single point on those. This sort of step missed our check against measurements. Against 4 measured apparent activation energies, of silanes with silica's OH and of water with Al–CH₃, with zero-point terms added, r²SCAN+rVV10 was off by 0.27 eV on average (31% of their mean size), and too low in 2. On the same structures the error was 0.26 eV (30%) in HSE06-D3(BJ), 0.28 eV (33%) in rev-vdW-DF2, 0.48 eV (56%) in RPBE. Of 5 differences over 0.3 eV between those cases, r²SCAN+rVV10 had the right sign in 3, and was off by 0.45 eV (55%) on average. One reference was measured in supercritical CO₂, and one is our slope through two measured rates. No barrier of a metal precursor, or on a nitride, was checked. As a rough test of energies, one molecule's ligand exchanges in r²SCAN+rVV10 released this share of a whole cycle's measured heat, which includes the film's condensation: 72% for Al₂O₃. These checks, and any counts of repeated searches, are from calculations in our DFT code, another code. On our DFT code's structures for 81 cases, VASP's barriers and energies differed from that code's by a mean 0.016 eV in r²SCAN+rVV10 (1.4% of their mean size), by 0.009 eV or less in HSE06-D3(BJ) and RPBE (under 1%), and by 0.031 eV in rev-vdW-DF2 (3%). In the 38 quickest of 64 cases that were repeated whole, r²SCAN+rVV10's values differed by a median 0.013 eV (1%). But three of those searches ended with another path or site, and had values up to fourfold, or 1.5 eV, apart. RPBE has no dispersion term, so can put a state that dispersion binds, as it does a large adsorbed molecule, far too high. The methods' agreement is therefore also counted without it. A value “on a cluster” is a hybrid's on the slab, corrected to the named method on a cluster that is cut from it, and so isn't independent of that hybrid's."}], "members": [{"member": "Al", "note": "Its own record lists a doubt.", "r²SCAN+rVV10": -1.01, "HSE06-D3(BJ)": -0.9, "rev-vdW-DF2": -0.93, "RPBE": -0.43}, {"member": "B", "r²SCAN+rVV10": -0.89, "CCSD(T) on a cluster": -0.77, "HSE06-D3(BJ)": -0.79, "rev-vdW-DF2": -0.8, "RPBE": -0.14, "ωB97M-V on a cluster": -0.77}], "agreement": {"margin": 0.03, "all methods but RPBE and CCSD(T) on a cluster and ωB97M-V on a cluster": {"on_each_member's_sign": {"agree": 2, "disagree": 0}, "on_each_pair's_order": {"agree": 1, "disagree": 0}}, "all methods": {"on_each_member's_sign": {"agree": 2, "disagree": 0}, "on_each_pair's_order": {"agree": 1, "disagree": 0}}, "HSE06-D3(BJ) against r²SCAN+rVV10": {"on_each_member's_sign": {"agree": 2, "disagree": 0}, "on_each_pair's_order": {"agree": 1, "disagree": 0}, "mean_difference": 0.105, "mean_absolute_difference_as_percent_of_the_mean_size": 11.1, "mean_absolute_difference_in_changes_between_members_as_percent_of_their_mean_size": 8.3}, "rev-vdW-DF2 against r²SCAN+rVV10": {"on_each_member's_sign": {"agree": 2, "disagree": 0}, "on_each_pair's_order": {"agree": 1, "disagree": 0}, "mean_difference": 0.085, "mean_absolute_difference_as_percent_of_the_mean_size": 8.9, "mean_absolute_difference_in_changes_between_members_as_percent_of_their_mean_size": 8.3}, "RPBE against r²SCAN+rVV10": {"on_each_member's_sign": {"agree": 2, "disagree": 0}, "on_each_pair's_order": {"agree": 1, "disagree": 0}, "mean_difference": 0.665, "mean_absolute_difference_as_percent_of_the_mean_size": 70.0, "mean_absolute_difference_in_changes_between_members_as_percent_of_their_mean_size": 141.7}}}, {"quantity": "the reaction energy, in eV", "methods_and_checks": [{"for": ["Al"], "about": "Plane-wave PAW DFT on slabs in VASP 6.6.1, with no zero-point terms. A learned potential proposed the structures, r²SCAN+rVV10 converged them, and any other method is a single point on those. This sort of step missed our check against measurements. Against 4 measured apparent activation energies, of silanes with silica's OH and of water with Al–CH₃, with zero-point terms added, r²SCAN+rVV10 was off by 0.27 eV on average (31% of their mean size), and too low in 2. On the same structures the error was 0.26 eV (30%) in HSE06-D3(BJ), 0.28 eV (33%) in rev-vdW-DF2, 0.48 eV (56%) in RPBE. Of 5 differences over 0.3 eV between those cases, r²SCAN+rVV10 had the right sign in 3, and was off by 0.45 eV (55%) on average. One reference was measured in supercritical CO₂, and one is our slope through two measured rates. No barrier of a metal precursor, or on a nitride, was checked. As a rough test of energies, one molecule's ligand exchanges in r²SCAN+rVV10 released this share of a whole cycle's measured heat, which includes the film's condensation: 72% for Al₂O₃. These checks, and any counts of repeated searches, are from calculations in our DFT code, another code. On our DFT code's structures for 81 cases, VASP's barriers and energies differed from that code's by a mean 0.016 eV in r²SCAN+rVV10 (1.4% of their mean size), by 0.009 eV or less in HSE06-D3(BJ) and RPBE (under 1%), and by 0.031 eV in rev-vdW-DF2 (3%). In the 38 quickest of 64 cases that were repeated whole, r²SCAN+rVV10's values differed by a median 0.013 eV (1%). But three of those searches ended with another path or site, and had values up to fourfold, or 1.5 eV, apart. RPBE has no dispersion term, so can put a state that dispersion binds, as it does a large adsorbed molecule, far too high. The methods' agreement is therefore also counted without it."}, {"for": ["B"], "about": "Plane-wave PAW DFT on slabs in VASP 6.6.1, with no zero-point terms. A learned potential proposed the structures, r²SCAN+rVV10 converged them, and any other method is a single point on those. This sort of step missed our check against measurements. Against 4 measured apparent activation energies, of silanes with silica's OH and of water with Al–CH₃, with zero-point terms added, r²SCAN+rVV10 was off by 0.27 eV on average (31% of their mean size), and too low in 2. On the same structures the error was 0.26 eV (30%) in HSE06-D3(BJ), 0.28 eV (33%) in rev-vdW-DF2, 0.48 eV (56%) in RPBE. Of 5 differences over 0.3 eV between those cases, r²SCAN+rVV10 had the right sign in 3, and was off by 0.45 eV (55%) on average. One reference was measured in supercritical CO₂, and one is our slope through two measured rates. No barrier of a metal precursor, or on a nitride, was checked. As a rough test of energies, one molecule's ligand exchanges in r²SCAN+rVV10 released this share of a whole cycle's measured heat, which includes the film's condensation: 72% for Al₂O₃. These checks, and any counts of repeated searches, are from calculations in our DFT code, another code. On our DFT code's structures for 81 cases, VASP's barriers and energies differed from that code's by a mean 0.016 eV in r²SCAN+rVV10 (1.4% of their mean size), by 0.009 eV or less in HSE06-D3(BJ) and RPBE (under 1%), and by 0.031 eV in rev-vdW-DF2 (3%). In the 38 quickest of 64 cases that were repeated whole, r²SCAN+rVV10's values differed by a median 0.013 eV (1%). But three of those searches ended with another path or site, and had values up to fourfold, or 1.5 eV, apart. RPBE has no dispersion term, so can put a state that dispersion binds, as it does a large adsorbed molecule, far too high. The methods' agreement is therefore also counted without it. A value “on a cluster” is a hybrid's on the slab, corrected to the named method on a cluster that is cut from it, and so isn't independent of that hybrid's."}], "members": [{"member": "Al", "note": "Its own record lists a doubt.", "r²SCAN+rVV10": 0.22, "HSE06-D3(BJ)": 0.33, "rev-vdW-DF2": 0.22, "RPBE": 0.25}, {"member": "B", "r²SCAN+rVV10": -0.74, "HSE06-D3(BJ)": -0.66, "rev-vdW-DF2": -0.72, "RPBE": -0.59}], "agreement": {"margin": 0.03, "all methods but RPBE": {"on_each_member's_sign": {"agree": 2, "disagree": 0}, "on_each_pair's_order": {"agree": 1, "disagree": 0}}, "all methods": {"on_each_member's_sign": {"agree": 2, "disagree": 0}, "on_each_pair's_order": {"agree": 1, "disagree": 0}}, "HSE06-D3(BJ) against r²SCAN+rVV10": {"on_each_member's_sign": {"agree": 2, "disagree": 0}, "on_each_pair's_order": {"agree": 1, "disagree": 0}, "mean_difference": 0.095, "mean_absolute_difference_as_percent_of_the_mean_size": 19.8, "mean_absolute_difference_in_changes_between_members_as_percent_of_their_mean_size": 3.1}, "rev-vdW-DF2 against r²SCAN+rVV10": {"on_each_member's_sign": {"agree": 2, "disagree": 0}, "on_each_pair's_order": {"agree": 1, "disagree": 0}, "mean_difference": 0.01, "mean_absolute_difference_as_percent_of_the_mean_size": 2.1, "mean_absolute_difference_in_changes_between_members_as_percent_of_their_mean_size": 2.1}, "RPBE against r²SCAN+rVV10": {"on_each_member's_sign": {"agree": 2, "disagree": 0}, "on_each_pair's_order": {"agree": 1, "disagree": 0}, "mean_difference": 0.09, "mean_absolute_difference_as_percent_of_the_mean_size": 18.8, "mean_absolute_difference_in_changes_between_members_as_percent_of_their_mean_size": 12.5}}}]}